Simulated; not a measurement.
{"material": "amorphous Ta₂Ti₂O₉ on GaN", "family": "amorphous insulators on GaN and silicon carbide", "design": {"channel": "GaN", "host": "Ta", "guest": "Ti", "share": 0.5, "nitrogen": 0}, "what": "one cell of amorphous Ta₂Ti₂O₉", "formula": "Ta16Ti16O72", "method": "Quenched from the melt with the learned potential PET-MAD, which also gave the vibrations, and relaxed with its cell in r²SCAN (our DFT code). The gap with vibrations is from one snapshot, so its difference from the gap at rest is noisy. A gap is at Γ. It passes over one filled level for every 20 anions, and up to as many empty ones that are spread over fewer than ten atoms. The optical permittivity is from r²SCAN in VASP.", "check_against_measurements": {"summary": "Barriers for holes were compared with 18 photoemission values from three groups, mostly of simple oxides on GaN. A change of insulator within one group's values was 0.63 eV off, against 1.03 eV for predicting no change, but among the metal oxides alone it was hardly better than predicting no change. Barriers for electrons failed the same check (1.6 eV off, no better than no change), and oxynitrides, the interface's own dipole and the other properties are unchecked.", "properties": {"barrier for holes": {"bar": "missed, with an error in a change of 0.63 eV, where 0.5 was allowed and predicting no change gives 1.03", "least_change_taken_as_resolved": "0.65 eV"}}, "failed": {"barrier for electrons": "an error in a change of 1.63 eV, against a bar of 0.50 and 1.60 for predicting no change"}}, "caveats": ["The hybrid's gaps of these glasses can miss those of real films by about 2 eV either way. Silica's is 9.9 eV against a measured 8.9 (Afanas'ev and Stesmans, 2000), and MgO's barriers on GaN are 2.3 eV for holes and 0.1 for electrons, against a measured 1.2 and 2.8 (Supardan and colleagues, 2019)."], "caution": "Some of these results are doubtful; see the notes after them.", "quench_ps": 13.8, "partly_crystallised": false, "density_g_cm3": 5.449, "optical_permittivity_zz": 4.327, "gap_ev": {"r2scan": 3.52, "hse06": 4.709, "dielectric_dependent_pbe0": 5.293, "dielectric_dependent_pbe0_with_vibrations": 4.952}, "cations": {"Ta": {"anions_around": 5.625, "median_bond_angstrom": 1.949}, "Ti": {"anions_around": 5.312, "median_bond_angstrom": 1.921}}, "largest_force_left_ev_angstrom": 0.043, "structure_from_learned_potential": {"lattice_angstrom": [[11.355, 0.0, 0.0], [0.0, 11.355, 0.0], [0.0, 0.0, 11.355]], "sites_fractional": [["O", 0.5979, 0.3862, 0.4205], ["O", 0.9527, 0.2098, 0.0264], ["Ti", 0.2092, 0.4697, 0.8569], ["O", 0.9905, 0.2519, 0.5396], ["Ta", 0.2821, 0.2393, 0.2438], ["O", 0.3922, 0.2524, 0.3953], ["O", 0.7855, 0.332, 0.657], ["O", 0.9438, 0.604, 0.4038], ["O", 0.5472, 0.563, 0.0077], ["O", 0.3018, 0.4077, 0.2269], ["O", 0.9163, 0.0023, 0.6263], ["O", 0.9856, 0.938, 0.1368], ["Ti", 0.4879, 0.2143, 0.0091], ["O", 0.0215, 0.8121, 0.3492], ["O", 0.6793, 0.5162, 0.7947], ["Ti", 0.7443, 0.0903, 0.3106], ["Ta", 0.9817, 0.2028, 0.371], ["O", 0.4689, 0.8191, 0.3397], ["Ti", 0.3295, 0.55, 0.287], ["O", 0.0461, 0.8427, 0.8075], ["Ti", 0.2119, 0.1607, 0.9435], ["O", 0.1708, 0.6053, 0.2881], ["Ta", 0.6582, 0.5416, 0.4324], ["Ta", 0.8434, 0.1837, 0.6298], ["O", 0.7658, 0.5348, 0.5585], ["Ti", 0.5768, 0.0694, 0.5748], ["O", 0.3519, 0.4705, 0.9106], ["O", 0.0962, 0.7588, 0.5572], ["O", 0.9404, 0.4474, 0.1172], ["O", 0.3776, 0.802, 0.9545], ["O", 0.4334, 0.1269, 0.6065], ["O", 0.6918, 0.7093, 0.381], ["O", 0.137, 0.3218, 0.9119], ["Ta", 0.8951, 0.0548, 0.0657], ["O", 0.8935, 0.129, 0.2392], ["O", 0.4722, 0.4281, 0.7009], ["Ti", 0.9038, 0.505, 0.2674], ["Ta", 0.3209, 0.9008, 0.3234], ["O", 0.36, 0.6565, 0.1564], ["O", 0.6764, 0.2189, 0.2407], ["O", 0.1447, 0.1011, 0.8078], ["Ta", 0.8265, 0.4909, 0.719], ["Ta", 0.0234, 0.6958, 0.8868], ["O", 0.6042, 0.1432, 0.4342], ["Ta", 0.5289, 0.4796, 0.8598], ["O", 0.777, 0.9115, 0.3302], ["O", 0.7392, 0.0168, 0.1031], ["Ta", 0.0177, 0.0072, 0.769], ["O", 0.9324, 0.7446, 0.0078], ["O", 0.8249, 0.144, 0.4478], ["O", 0.8597, 0.4031, 0.8748], ["O", 0.2353, 0.4439, 0.6962], ["Ti", 0.3178, 0.1411, 0.4966], ["Ti", 0.5149, 0.6453, 0.1409], ["O", 0.4013, 0.9337, 0.1541], ["O", 0.3479, 0.5051, 0.4507], ["O", 0.9107, 0.685, 0.211], ["O", 0.5954, 0.9156, 0.5284], ["O", 0.5386, 0.6087, 0.5331], ["Ti", 0.0989, 0.6522, 0.4218], ["O", 0.5151, 0.5628, 0.2805], ["O", 0.1992, 0.8622, 0.213], ["O", 0.3085, 0.6793, 0.6268], ["Ti", 0.6185, 0.8575, 0.3847], ["Ta", 0.568, 0.9523, 0.1181], ["O", 0.0376, 0.0399, 0.4124], ["O", 0.2011, 0.65, 0.8319], ["O", 0.0642, 0.5247, 0.9353], ["O", 0.9192, 0.0006, 0.9126], ["O", 0.3597, 0.202, 0.9176], ["Ti", 0.266, 0.869, 0.0577], ["O", 0.5975, 0.7923, 0.1133], ["Ta", 0.9778, 0.3727, 0.9773], ["Ta", 0.006, 0.9074, 0.5087], ["O", 0.9324, 0.1673, 0.7638], ["Ta", 0.4037, 0.5435, 0.5999], ["O", 0.6953, 0.1103, 0.669], ["Ta", 0.1134, 0.3766, 0.5935], ["O", 0.5418, 0.0638, 0.9953], ["O", 0.3166, 0.9635, 0.491], ["O", 0.7513, 0.5094, 0.2893], ["Ti", 0.8582, 0.761, 0.3582], ["O", 0.1205, 0.4944, 0.4874], ["O", 0.1422, 0.7578, 0.0301], ["Ti", 0.2478, 0.8378, 0.5804], ["O", 0.9933, 0.4314, 0.6892], ["O", 0.1283, 0.9561, 0.6243], ["O", 0.8703, 0.8087, 0.5124], ["O", 0.2557, 0.7733, 0.4172], ["O", 0.5907, 0.998, 0.2754], ["O", 0.4699, 0.6363, 0.7782], ["O", 0.5647, 0.3295, 0.9314], ["Ta", 0.3431, 0.7357, 0.8083], ["O", 0.2073, 0.202, 0.1056], ["O", 0.9331, 0.3585, 0.3336], ["Ti", 0.0293, 0.7851, 0.1518], ["O", 0.4526, 0.2343, 0.1713], ["O", 0.1405, 0.2464, 0.3347], ["O", 0.2182, 0.001, 0.9951], ["O", 0.2161, 0.2352, 0.5683], ["O", 0.329, 0.8741, 0.7218], ["O", 0.2997, 0.0755, 0.3157], ["Ti", 0.5513, 0.2614, 0.334], ["O", 0.9091, 0.6286, 0.7796]]}, "structure_after_r2scan": {"lattice_angstrom": [[11.592, -0.006, 0.087], [-0.006, 11.068, 0.013], [0.087, 0.013, 11.432]], "sites_fractional": [["O", 0.5956, 0.3952, 0.4317], ["O", 0.958, 0.2052, 0.0345], ["Ti", 0.21, 0.4631, 0.8517], ["O", 0.9911, 0.2498, 0.5387], ["Ta", 0.2819, 0.2422, 0.2434], ["O", 0.3922, 0.2606, 0.3929], ["O", 0.7919, 0.3336, 0.6606], ["O", 0.9398, 0.6006, 0.4039], ["O", 0.5308, 0.5704, 0.9895], ["O", 0.2875, 0.4151, 0.2255], ["O", 0.9187, 0.9996, 0.6304], ["O", 0.9909, 0.937, 0.1431], ["Ti", 0.4807, 0.2167, 0.0093], ["O", 0.0196, 0.8106, 0.3499], ["O", 0.6795, 0.513, 0.7967], ["Ti", 0.7414, 0.0965, 0.3164], ["Ta", 0.9821, 0.2003, 0.3709], ["O", 0.4688, 0.8166, 0.3443], ["Ti", 0.3238, 0.5602, 0.2818], ["O", 0.0501, 0.8417, 0.8105], ["Ti", 0.2173, 0.1512, 0.9457], ["O", 0.1561, 0.6146, 0.2751], ["Ta", 0.6757, 0.5442, 0.4509], ["Ta", 0.8456, 0.1811, 0.6313], ["O", 0.7753, 0.5434, 0.5744], ["Ti", 0.5785, 0.0754, 0.5768], ["O", 0.351, 0.4639, 0.8993], ["O", 0.0964, 0.7548, 0.5535], ["O", 0.9419, 0.4487, 0.1181], ["O", 0.382, 0.7914, 0.9508], ["O", 0.4354, 0.1311, 0.6066], ["O", 0.6949, 0.7093, 0.3847], ["O", 0.1388, 0.3162, 0.9164], ["Ta", 0.8957, 0.0486, 0.0703], ["O", 0.888, 0.128, 0.2435], ["O", 0.4722, 0.4244, 0.6898], ["Ti", 0.8993, 0.5055, 0.2686], ["Ta", 0.322, 0.8992, 0.3221], ["O", 0.3474, 0.6817, 0.1565], ["O", 0.6724, 0.2268, 0.2449], ["O", 0.1454, 0.099, 0.811], ["Ta", 0.8325, 0.4907, 0.7336], ["Ta", 0.0295, 0.6953, 0.8944], ["O", 0.6033, 0.1511, 0.4366], ["Ta", 0.5264, 0.4772, 0.8475], ["O", 0.7719, 0.9161, 0.3331], ["O", 0.7398, 0.0114, 0.1015], ["Ta", 0.0185, 0.0089, 0.7715], ["O", 0.9404, 0.7443, 0.0162], ["O", 0.8236, 0.1466, 0.4511], ["O", 0.8646, 0.399, 0.8805], ["O", 0.2329, 0.4375, 0.6924], ["Ti", 0.3241, 0.1425, 0.4963], ["Ti", 0.4982, 0.65, 0.1232], ["O", 0.4055, 0.9299, 0.1571], ["O", 0.3506, 0.5162, 0.4422], ["O", 0.9052, 0.6885, 0.2142], ["O", 0.5911, 0.9183, 0.5292], ["O", 0.543, 0.6153, 0.5277], ["Ti", 0.093, 0.6496, 0.4147], ["O", 0.491, 0.5502, 0.2474], ["O", 0.2004, 0.8681, 0.2147], ["O", 0.308, 0.6775, 0.6241], ["Ti", 0.6129, 0.8572, 0.3867], ["Ta", 0.5712, 0.9543, 0.1214], ["O", 0.0365, 0.0362, 0.4125], ["O", 0.2028, 0.649, 0.8306], ["O", 0.068, 0.521, 0.935], ["O", 0.9231, 0.9981, 0.9172], ["O", 0.3604, 0.1962, 0.9127], ["Ti", 0.2748, 0.8548, 0.063], ["O", 0.5971, 0.7897, 0.1144], ["Ta", 0.9822, 0.3699, 0.9816], ["Ta", 0.0061, 0.9037, 0.5119], ["O", 0.933, 0.1687, 0.7657], ["Ta", 0.4091, 0.5463, 0.5911], ["O", 0.6977, 0.1102, 0.6688], ["Ta", 0.1124, 0.3748, 0.5911], ["O", 0.5422, 0.0666, 0.9993], ["O", 0.3165, 0.9616, 0.4912], ["O", 0.7498, 0.5049, 0.3007], ["Ti", 0.8557, 0.7683, 0.3555], ["O", 0.1238, 0.4904, 0.4802], ["O", 0.1459, 0.751, 0.0347], ["Ti", 0.2447, 0.8371, 0.5794], ["O", 0.9959, 0.4353, 0.6866], ["O", 0.1262, 0.956, 0.6249], ["O", 0.8701, 0.8094, 0.5115], ["O", 0.2564, 0.7678, 0.4143], ["O", 0.5899, 0.0002, 0.2782], ["O", 0.4698, 0.6363, 0.7629], ["O", 0.5602, 0.3288, 0.9266], ["Ta", 0.3428, 0.7339, 0.8037], ["O", 0.2162, 0.1963, 0.1059], ["O", 0.9345, 0.3593, 0.334], ["Ti", 0.0363, 0.7802, 0.1586], ["O", 0.4497, 0.2426, 0.1698], ["O", 0.1366, 0.2427, 0.3271], ["O", 0.2307, 0.9891, 0.9933], ["O", 0.2148, 0.2304, 0.562], ["O", 0.321, 0.876, 0.7213], ["O", 0.3059, 0.0776, 0.3187], ["Ti", 0.5498, 0.274, 0.3369], ["O", 0.9121, 0.6304, 0.7922]]}, "notes_on_the_results": {"known_limit": "Against 12 measured cases on GaN and SiC, ten of this method's conduction edges were within about 0.8 eV, as often high as low. MgO's was about 3 eV too low, and that of an oxide of Al and Ti 1.5 eV too high. So a change in the barrier for electrons between insulators was no better than predicting none. "}, "run_times": ["r²SCAN and HSE06 on the channel's crystal in our DFT code (4 atoms): 11 s on 16 vCPUs (Intel Xeon).", "melt, quench and vibrations of the glass with PET-MAD, 6 runs (104 atoms): 1,567 to 2,513 s each on 4 vCPUs (AMD EPYC).", "r²SCAN relaxation of the glass in our DFT code, 6 runs (104 atoms): 155 to 322 s each on 16 vCPUs (AMD EPYC, Intel Xeon).", "levels of the glass in our DFT code, once with HSE06 and twice with dielectric-dependent PBE0, 6 runs (104 atoms): 269 to 443 s each on 16 vCPUs (AMD EPYC, Intel Xeon).", "melt and quench of the insulator on the channel with PET-MAD, 10 runs (281 atoms): 1,079 to 3,515 s each on 16 vCPUs (AMD EPYC).", "r²SCAN relaxation of the stack in our DFT code, 10 runs (371 atoms): 347 to 838 s each on 16 vCPUs (AMD EPYC, Intel Xeon)."]}